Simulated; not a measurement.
{"material": "amorphous Si₁₈Sb₁₆Te₅₂.₁Se₁₃.₉", "family": "chalcogenide glasses", "design": {"Ge": 0, "As": 0, "Sb": 16, "Si": 18, "Ga": 0, "chalcogens": {"Te": 79, "Se": 21}}, "nominal_atomic_percent": {"Si": 18, "Sb": 16, "Te": 52.14, "Se": 13.86}, "method": "One small cell of this glass, which a learned potential quenched from the melt. r²SCAN-D3 in the DFT code relaxed the atoms without spin, in a cell whose volume the potential had set, and HSE06 was run on the result. A gap lies between a cell's highest filled and lowest empty levels at Γ. The gap without tail states leaves about four orbitals per hundred atoms out of each band. The formation energy is from the elements' crystals, with no correction. The quench is many orders of magnitude faster than any real melt's, and the glass has no hydrogen or pores, so a deposited film may be denser or lighter. This composition may crystallise or unmix when it is really melted. In tests r²SCAN-D3 lowered the potential's resting cells by 20 to 75 meV/atom, so the potential's structures are approximate. No glass with Sb and without Ge was compared with measurements. In such selenides this potential has given Sb four Se at 2.72 Å, where measured Ge–Ga–Sb–Se glasses have three at 2.58 Å, so this network may be its artefact.", "check_against_measurements": "None of these values has been checked against measurements.", "atoms_in_the_cell": {"Sb": 12, "Se": 11, "Si": 14, "Te": 41}, "shows_crystalline_order": false, "formation_energy_ev_per_atom": -0.066, "r2scan_gap_ev": 0.695, "r2scan_gap_without_tail_states_ev": 1.25, "hse06_gap_ev": 0.946, "hse06_gap_without_tail_states_ev": 1.606, "relaxation": {"converged": true, "steps": 10, "energy_change_ev": -1.575, "largest_force_left_ev_per_angstrom": 0.035}, "structure_from_the_learned_potential": {"cubic_cell_side_angstrom": 14.068, "positions_angstrom": {"Sb": [[9.256, 9.826, 13.725], [4.911, 11.233, 3.491], [13.107, 6.975, 6.48], [6.692, 5.044, 1.369], [4.185, 13.844, 7.749], [10.765, 11.792, 3.025], [3.03, 8.085, 4.386], [5.187, 10.797, 13.505], [3.16, 7.113, 0.482], [3.037, 5.732, 7.861], [1.308, 11.293, 0.796], [2.947, 0.846, 3.998]], "Se": [[11.499, 12.119, 10.484], [4.878, 7.545, 8.442], [2.498, 10.622, 4.191], [10.708, 9.388, 7.948], [10.465, 7.715, 11.144], [10.428, 4.186, 12.502], [4.845, 12.6, 11.591], [9.887, 12.237, 5.474], [10.355, 5.163, 5.334], [6.522, 5.76, 5.383], [13.227, 11.716, 7.076]], "Si": [[10.912, 6.394, 13.002], [10.531, 3.302, 3.972], [11.392, 10.677, 6.151], [13.01, 0.973, 2.479], [6.313, 10.725, 8.129], [11.787, 3.185, 0.006], [3.009, 3.323, 10.457], [12.709, 7.364, 10.74], [6.942, 12.177, 10.873], [8.358, 4.772, 6.399], [6.181, 3.172, 12.457], [6.685, 7.26, 7.121], [13.041, 11.211, 11.924], [12.333, 10.69, 8.901]], "Te": [[6.22, 5.692, 12.715], [1.566, 0.456, 6.466], [8.022, 2.293, 6.667], [12.957, 5.57, 8.982], [4.123, 3.33, 4.67], [0.886, 2.504, 1.861], [3.901, 12.698, 1.209], [4.662, 3.278, 8.536], [8.484, 13.004, 12.707], [5.377, 13.709, 5.127], [7.085, 9.695, 10.338], [3.8, 2.331, 12.634], [0.959, 1.943, 9.963], [1.1, 7.511, 2.393], [2.409, 5.76, 10.641], [11.162, 0.824, 0.728], [2.829, 9.417, 12.767], [8.44, 6.107, 8.509], [0.426, 5.003, 4.998], [7.203, 9.517, 6.093], [7.384, 13.025, 8.5], [7.261, 2.303, 10.325], [11.89, 9.371, 4.064], [0.087, 9.468, 10.251], [12.086, 10.381, 0.034], [0.679, 12.914, 12.653], [12.15, 1.567, 4.799], [1.44, 8.311, 7.038], [9.604, 7.241, 0.898], [0.099, 2.861, 13.248], [8.267, 10.791, 2.109], [0.734, 3.133, 7.314], [8.273, 2.187, 3.85], [13.429, 6.64, 13.077], [3.811, 11.043, 7.928], [0.015, 12.839, 3.071], [7.335, 2.425, 0.509], [9.558, 1.086, 11.338], [5.196, 8.296, 2.05], [4.003, 4.254, 2.053], [11.6, 4.646, 2.073]]}}, "structure_relaxed_by_dft": {"cubic_cell_side_angstrom": 14.068, "positions_angstrom": {"Sb": [[9.132, 9.971, 13.608], [4.968, 10.913, 3.553], [12.94, 6.952, 6.521], [6.758, 5.0, 1.363], [4.201, 13.765, 7.609], [10.965, 11.741, 2.992], [2.608, 7.894, 4.529], [5.329, 10.448, 13.508], [3.095, 7.001, 0.526], [2.982, 5.711, 7.792], [1.226, 10.792, 0.725], [2.87, 1.06, 3.819]], "Se": [[11.559, 12.165, 10.73], [4.869, 7.532, 8.32], [2.555, 10.51, 4.323], [10.549, 9.672, 8.07], [10.532, 7.621, 11.173], [10.664, 4.135, 12.472], [4.761, 12.425, 11.696], [9.87, 12.333, 5.354], [10.403, 5.064, 5.355], [6.682, 5.952, 5.15], [13.095, 11.916, 7.205]], "Si": [[11.012, 6.372, 13.06], [10.543, 3.253, 3.938], [11.31, 10.814, 6.201], [13.032, 0.812, 2.67], [6.28, 10.652, 8.217], [11.889, 3.132, 0.094], [3.0, 3.323, 10.416], [12.755, 7.268, 10.731], [6.842, 12.157, 10.926], [8.33, 4.814, 6.304], [6.334, 3.372, 12.345], [6.696, 7.283, 7.016], [13.1, 11.264, 12.171], [12.248, 10.847, 9.004]], "Te": [[6.212, 5.868, 12.789], [1.519, 0.72, 6.336], [7.922, 2.34, 6.468], [12.806, 5.426, 8.963], [4.017, 3.563, 4.595], [0.569, 2.78, 2.336], [4.37, 12.407, 1.221], [4.548, 3.26, 8.398], [8.376, 13.241, 12.63], [5.272, 13.613, 4.98], [7.139, 9.675, 10.422], [4.01, 2.361, 12.5], [0.901, 1.973, 10.133], [0.922, 7.631, 2.26], [2.494, 5.791, 10.595], [11.235, 0.775, 0.826], [2.652, 9.271, 12.798], [8.481, 6.143, 8.4], [0.312, 5.123, 5.047], [7.342, 9.572, 6.186], [7.233, 13.003, 8.522], [7.364, 2.485, 10.146], [11.814, 9.316, 4.265], [14.049, 9.473, 10.286], [12.26, 10.14, 0.149], [0.88, 12.773, 12.732], [12.053, 1.484, 4.902], [1.19, 8.469, 7.013], [9.588, 7.376, 0.807], [0.332, 2.849, 13.621], [8.391, 11.06, 2.003], [0.623, 3.278, 7.515], [8.18, 2.31, 3.687], [13.573, 6.586, 12.987], [3.795, 10.936, 7.992], [0.275, 12.825, 3.114], [7.585, 2.486, 0.264], [9.582, 1.064, 11.03], [5.244, 8.196, 1.892], [4.052, 4.039, 1.845], [11.532, 4.66, 2.092]]}}, "run_times": ["a learned potential's quench at 0.5 K/ps in LAMMPS, 4 melts to a run, 4 runs (399 to 401 atoms): 5,086 to 7,477 s each on 4 vCPUs (AMD EPYC).", "a learned potential's quench of 6 small cells in LAMMPS (78 atoms): 278 s on 4 vCPUs (AMD EPYC).", "r²SCAN-D3 relaxation, 6 runs (77 to 83 atoms): 181 to 471 s each on 16 vCPUs (AMD EPYC, Intel Xeon).", "r²SCAN-D3 single point, 6 runs (77 to 83 atoms): 10 to 14 s each on 16 vCPUs (AMD EPYC, Intel Xeon).", "HSE06 single point, 6 runs (77 to 83 atoms): 31 to 53 s each on 16 vCPUs (AMD EPYC, Intel Xeon)."]}